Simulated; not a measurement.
{"formula": "Rh3Cu5", "space_group": "R-3m", "property": "magnetic ground state among collinear orders", "method": {"name": "r²SCAN", "program": "dft", "known_error": "On metals with no moment on V to Ni or in an f shell in our tests, it told rightly whether a magnet has a net moment or is an antiferromagnet in 4 of 7, gave moments to 7 of 18 that have no magnetic order, and made weak magnets' moments several times too large. Its competing phases and elements may have used any of our builds. Put on one zero, their energies agreed within 0.13 meV per atom in nine of ten, but about one magnetic run in fifty ended in another state."}, "notes": ["The moments are spins alone, and a site's is that within a sphere whose radius is about 0.4 of its atom's shortest bond.", "A label such as Cu1 counts that element's sites, in the structure's order."], "caution": "Some of these results are doubtful; see the notes after them.", "structure": {"cell": {"a": 5.234, "c": 12.689}, "sites": [["Rh", "9d", 0.5, 0, 0.5], ["Cu", "3a", 0, 0, 0], ["Cu", "3b", 0, 0, 0.5], ["Cu", "9e", 0.5, 0, 0]], "relaxed_in": "r²SCAN", "starting_structure": "a calculated one from the Alexandria database"}, "values": {"magnetic_order": "ferromagnetic", "kind_of_order_is_decided_in_this_method": false, "net_moment_μB_per_formula_unit": 0.99, "magnetisation_T": 0.11, "site_moments_μB": {"Rh": 0.3, "Cu1": 0.07}, "spin_polarisation_at_fermi_level_percent": -32, "list_of_orders": [{"order": "parallel spins", "energy_meV_per_magnetic_atom": -1.8}, {"order": "parallel spins (0.5 μB on Rh)", "energy_meV_per_magnetic_atom": 0}, {"order": "no moments", "energy_meV_per_magnetic_atom": 4.0}, {"order": "spins opposed in all of the Rh–Rh pairs at 4.49 Å", "energy_meV_per_magnetic_atom": 4.7}]}, "ground_state": {"method": "r²SCAN", "program": "dft", "energy_above_hull_meV_per_atom": 51}, "notes_on_the_results": {"notes": ["By their coarse meshes of k-points, the list's energies can be several meV off.", "The polarisation is averaged over about 0.1 eV, and is negative since it favours the minority spin.", "The magnetic order is undecided, since the lowest states are too close to rank with confidence. One of them has no moments, and the values are for another. DFT often gives a metal weak moments that the real one lacks, so this one's may not be real.", "This is the lowest state found from nine collinear starts. The list's distances and energies, per Rh, are from rougher runs with fewer k-points, on the structure relaxed from parallel spins. With the two compared states relaxed and with the full k-points, the best other state lies 2.6 meV per Rh higher."]}}